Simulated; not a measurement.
{"formula": "Mg2SiS4", "space_group": "Pnma", "property": "point defect", "of": {"defect": "interstitial H"}, "method": {"name": "r²SCAN supercell at one k-point, searched from several starting structures in PBEsol, corrected for its size, and set against HSE06's band edges", "program": "VASP 6.6.1, with our DFT code for the band edges and the permittivity, and pydefect 0.10.1 for the correction", "known_error": "This sort of defect wasn't checked systematically, but donors' levels deeper than 0.1 eV were 0.4 eV from measured ones on average, and anion vacancies' 0.6 eV; formation energies were 0.5 eV off for Schottky and Frenkel pairs, nearly all in halides, and a like calculation of neutral oxygen vacancies was 0.8 eV off."}, "notes": ["Charges from +1 to −3 were calculated, in a supercell of 56 atoms whose images lie 9.5 Å apart. There, at one mean-value k-point, away from Γ, VASP relaxed 17 defect structures with PBEsol, and then, with r²SCAN, the best at each charge that the defect held. A relaxation stops, often at its first step in the second functional, once it is predicted to gain under 4 meV more in the first or 8 meV in the second, and that gain is counted. One that runs out of steps may have up to 50 meV left. The size correction (after Kumagai and Oba) uses a static permittivity of 8.5 to 9.5 by axis.", "Only its likeliest places were calculated, so a lower one may have been missed. Only the nearest neighbours are listed, so longer bonds may be left out.", "The remaining notes are on the crystal's structure and ground state.", "The gap in r²SCAN is typically 20 to 30% too narrow, by our tests."], "caution": "Some of these results are doubtful; see the notes after them.", "values": {"stable_charges": null, "transition_levels": null, "formation_energy_with_fermi_level_at_valence_band_top_eV": null, "formation_energy_with_fermi_level_in_mid_gap_eV": null}, "structure": {"cell": {"a": 12.722, "b": 7.434, "c": 5.926}, "sites": [["Mg", "4a", 0, 0, 0], ["Mg", "4c", 0.2312, 0.25, 0.4927], ["Si", "4c", 0.4105, 0.25, 0.9059], ["S", "4c", 0.065, 0.25, 0.739], ["S", "4c", 0.4078, 0.25, 0.2611], ["S", "8d", 0.1661, 0.5242, 0.2533]], "relaxed_in": "r²SCAN", "starting_structure": "a calculated one from the Materials Project"}, "ground_state": {"method": "r²SCAN", "program": "our DFT code", "energy_above_hull_meV_per_atom": 0, "magnetic_order": "none"}, "notes_on_the_results": {"notes": ["The band edges are HSE06's, by our DFT code, 4.0 eV apart. Aligned by the mean electrostatic potential, HSE06's valence-band top lies 0.46 eV below r²SCAN's, and its conduction-band bottom 0.11 eV above r²SCAN's, whose gap is 3.46 eV with the supercell's settings. Unless it is said below, a deep level stays put while those edges move, so its depth changes by that edge's shift.", "The defect's levels aren't settled, since at a charge of −3 the whole cell rearranged. Started from the same rearrangement, the perfect supercell gains nothing that matters in PBEsol, so the rearrangement is the defect's own, and reaches too far for this cell.", "The study goes on without counting those runs of the defect, so none of the numbers below is settled. As the Fermi level rises through the gap, the defect's charge goes from +1 to −1. (+1/−1) lies 2.30 eV above the valence-band top and 1.73 eV below the conduction-band bottom. It takes more than one electron at once (negative U), and there the charge 0 lies 0.91 eV higher with its electron self-trapped (and its self-interaction taken out). A missing state could only deepen the donor level.", "At a charge of +1, it has 1 S at 1.38 Å. At a charge of −1, it has 1 Si at 1.49 Å.", "Formation energy, not settled: 1.79 eV with the Fermi level in mid-gap (−0.23 eV at the valence-band top and 0.34 eV at the conduction-band bottom), under the conditions of growth that favour the defect most, with a chemical potential, counted from the element at 0 K, of −0.71 eV for H, in equilibrium with H₂ gas at 1000 K and 1 bar. Steam and other gaseous compounds are counted only as solids at 0 K, so in a crystal that hydrogen reduces easily the true energy is higher. Where the energy is below zero, the defect would form until it had moved the Fermi level. From H₂ gas at 1000 K and 1 bar, whatever else that would form, H⁺ costs −0.23 eV with the Fermi level at the valence-band top.", "At a charge of −3 at least one starting structure didn't settle, or rearranged the whole cell, and is left out.", "These further numbers aren't settled. Another state at a charge of −3 isn't counted, since the whole cell rearranged. If it is counted, then by r²SCAN's own states, at +1, 0, −1, −2 and −3, without the trapped one, the uncounted state at a charge of −3 misses being stable by 0.47 eV. The distortion that traps the electron costs 1.30 eV, so that its light would peak at 1.92 eV."]}, "run_times": {"this_property": ["Our DFT code, r²SCAN single point (28 atoms, 16 k-points): 14 s on 4 vCPUs (AMD EPYC).", "Our DFT code, HSE06 single point (28 atoms, 18 k-points): 57 s on 32 vCPUs (AMD EPYC).", "Our DFT code, r²SCAN single point with band energies (28 atoms, 40 k-points, bands at 4 k-points): 11 s on 16 vCPUs (AMD EPYC).", "Our DFT code, r²SCAN DFPT Γ-point phonons, permittivity and Born charges with their ground state (28 atoms, 16 k-points, further k-points of its own for the field's response): 87 s on 16 vCPUs (AMD EPYC).", "pydefect, finite-size charge corrections, 25 runs: 2 to 4 s each on 4 vCPUs, summing to 61 s.", "Its runs, timed or not, include those on the perfect crystal, and any on an element, but not those behind its hull of competing phases."]}}